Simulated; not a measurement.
{"molecule": "Mo(NtBu)2Cl", "what": "How bis(tert-butylimido)chloromolybdenum ionises, takes up an electron and breaks into ions, in the gas", "formula": "C8H18ClMoN2", "ligands": {"NtBu": "tert-butylimido"}, "about": "Each species is calculated as one molecule in vacuum, in its lowest form found. Molecules are chosen to fill series, and some have never been made.", "series": ["The ions of Mo(NtBu)2X, in the gas", "The ions of Mo(NtBu)ₙCl, in the gas", "The ions of Mo(NtBu)2Clₙ, in the gas", "Ions by the loss of NtBu from Mo(NtBu)2X, in the gas", "Ions by the loss of NtBu from Mo(NtBu)2Clₙ, in the gas", "Ions by the loss of X from Mo(NtBu)2X, in the gas", "Ions by the loss of Cl from Mo(NtBu)ₙCl, in the gas"], "method": {"program": "PySCF 2.15.1, with density fitting. Our own code converges most of its orbitals, by direct minimisation, moves the atoms, and does some of its sums in a faster order.", "structures": "Relaxed in ωB97X-D3(BJ) and def2-TZVP (def2-SVP on C and H past 12 atoms), with core potentials beyond Kr, and with diffuse s and p functions for an anion. Differences of its forces gave the harmonic vibrations. Hirshfeld's charges and spins rest on spherical, spin-restricted Hartree–Fock atoms in their ground configurations, with fractional fillings.", "search": "A neutral's shapes, conformers and spins were searched with the learned potential OrbMol-v2, and then with DFT. Each ion was relaxed in its likely spins, first in def2-SVP, from the neutral's structure, from forms that the potential proposed and, with up to 8 atoms, from stretched and bent ones. It's the lowest form that any start reached, even if its bonds changed. Other isomers weren't searched for, and may lie lower.", "energies": "Differences of single points on those structures, with all electrons and scalar relativity (X2C), in x2c-TZVPPall with diffuse s, p and d functions (on H, x2c-TZVPall with a diffuse s). Each electronic state is the lowest found in ωB97X-D3(BJ), and the other methods start from it. Open shells are unrestricted, and so is a singlet where that was found to lower it. The main method is ωB97M-V, whose VV10 term is added after convergence, and B2GP-PLYP is a double hybrid. Each species has the spin that is lowest in ωB97M-V, unless all three other functionals put another lower. PBE0, and r²SCAN more so, tend to spread a hole or an extra electron too widely, which makes such ions too stable. An anion counts only if it holds its electron, in ωB97M-V and at its own structure, since the energy of one that doesn't depends on the basis.", "shared_terms": "Every method's value includes the same spin–orbit shift, from two-component X2C with Boettger's screening, in a split-valence basis, with 30% exact and 70% non-collinear Slater exchange, whose spin part is scaled where a transition metal's spin would otherwise change. In tests that scaling itself lowered a state by up to 0.14 eV (2% of an ionisation energy), and which states had it isn't recorded. The shift can also miss much of a degenerate level's lowering, which matters most in small radicals of heavy metals. Adiabatic values and thresholds are for 0 K, with the same unscaled zero-point energies. Vertical ones have none. An affinity is positive where the anion lies below the neutral.", "neutrals_whose_search_was_refined_in_PBE0-D3(BJ)_in_dft": ["Mo(NtBu)2Cl", "Mo(NtBu)2"]}, "checks_against_measurements": ["On 24 measured vertical ionisation energies of transition metals' compounds (d⁰ and d¹⁰ halides and oxides, metallocenes and two carbonyls), ωB97M-V is off by a mean of 0.22 eV (2.3%), which passes the limit of 5% that was set beforehand, as do its trends. It had no case like this one, so this counts as unchecked.", "On 23 measured adiabatic ionisation energies of transition metals' compounds (small oxides, carbonyls, Cp compounds and three monofluorides), ωB97M-V is off by a mean of 0.22 eV (2.9%), which passes the limit of 5% that was set beforehand, as do its trends. It had no case like this one, so this counts as unchecked.", "On 36 measured adiabatic electron affinities of transition metals' compounds (mostly oxides and carbonyls, with only two halides), ωB97M-V is off by a mean of 0.20 eV (9.8%), which passes the limit of 12% that was set beforehand, as do its trends. It had no case like this one, so this counts as unchecked.", "On 14 measured vertical detachment energies (two thirds of them of metal halides' closed-shell anions), ωB97M-V is off by a mean of 0.13 eV (2.7%), but that is too few to judge. It gave no value for 1 more. Its mean signed error is -2.0%, and its largest is 0.22 eV. Its differences between related molecules are 17% off, and 5 of the 5 that are clearly not zero have the right sign. The other methods' mean errors are PBE0-D3(BJ) 11.1% on 14, r²SCAN-D4 15.0% on 14, B2GP-PLYP-D3(BJ) 5.4% on 14, CCSD(T) 1.2% on 14.", "On 16 measured thresholds of dissociative ionisation (of halomethanes, three hydrides and three carbonyls), ωB97M-V is off by a mean of 0.25 eV (2.1%), which passes the limit of 3% that was set beforehand, as do its trends. It had no case like this one, so this counts as unchecked.", "Vertical affinities and the other thresholds have no check of their own."], "check_of_the_search": "120 of these molecules, of up to 25 atoms, were drawn at random and calculated again from other starts, with twice the search. Of 63 main-group ones, 59 kept their ionisation energies and adiabatic affinity within 0.05 eV (about 0.5% of an ionisation energy), and in 1 a value changed by over 0.2 eV or only one search found the ion. Of 57 with a transition metal, 54 kept their ionisation energies and adiabatic affinity within 0.05 eV (about 0.5% of an ionisation energy), and in none a value changed by over 0.2 eV or only one search found the ion.", "check_in_a_second_code": "Psi4 1.11 repeated ωB97M-V's single points for 56 small molecules drawn at random, from its own first guess and with no search for the electronic state. Of 99 adiabatic ionisation energies and affinities, 88 agree within 0.02 eV (about 0.2% of an ionisation energy, or 1% of an affinity), and 9 differ by over 0.1 eV. In 8 of those Psi4's total energies are the higher, as they would be if it stopped in a higher state. The median difference is 0.3 meV. ", "doubts": ["Some of these results are doubtful; see the notes after them."], "ionisation": {"vertical_ionisation_energy": {"eV": {"ωB97M-V": 7.84, "PBE0-D3(BJ)": 7.74, "r²SCAN-D4": 7.64, "B2GP-PLYP-D3(BJ)": 7.39}, "agreement": "They agree on its sign, and span 0.45 eV (6% of ωB97M-V's).", "of_which_eV": {"spin–orbit": 0.0}}, "adiabatic_ionisation_energy": {"eV": {"ωB97M-V": 7.39, "PBE0-D3(BJ)": 7.23, "r²SCAN-D4": 7.16, "B2GP-PLYP-D3(BJ)": 6.83}, "agreement": "They agree on its sign, and span 0.56 eV (8% of ωB97M-V's).", "of_which_eV": {"zero-point": 0.03, "spin–orbit": 0.0}}, "the_ion's_relaxation_from_the_neutral's_structure_in_ωB97M-V_eV": -0.47, "the_orbital_that_is_emptied_in_ωB97M-V": {"percent_on": {"Mo 4d": 64, "Mo 5s": 18, "N 2p": 9}, "rms_radius_Å": 1.5, "without_that_electron_it_is_a": "singlet"}}, "attachment": {"vertical_electron_affinity": {"eV": {"ωB97M-V": 1.55, "PBE0-D3(BJ)": 1.31, "r²SCAN-D4": 1.25, "B2GP-PLYP-D3(BJ)": 1.48}, "agreement": "They agree on its sign, and span 0.30 eV (19% of ωB97M-V's).", "of_which_eV": {"spin–orbit": 0.0}}, "adiabatic_electron_affinity": {"eV": {"ωB97M-V": 1.75, "PBE0-D3(BJ)": 1.48, "r²SCAN-D4": 1.44, "B2GP-PLYP-D3(BJ)": 1.68}, "agreement": "They agree on its sign, and span 0.31 eV (18% of ωB97M-V's).", "of_which_eV": {"zero-point": 0.05, "spin–orbit": 0.01}}, "anion's_vertical_detachment_energy": {"eV": {"ωB97M-V": 1.76, "PBE0-D3(BJ)": 1.5, "r²SCAN-D4": 1.44, "B2GP-PLYP-D3(BJ)": 1.91}, "agreement": "They agree on its sign, and span 0.47 eV (27% of ωB97M-V's).", "of_which_eV": {"spin–orbit": 0.01}}, "the_ion's_relaxation_from_the_neutral's_structure_in_ωB97M-V_eV": -0.14, "the_extra_electron's_orbital_in_the_relaxed_anion_in_ωB97M-V": {"percent_on": {"Mo 4d": 69, "Mo 5s": 25}, "rms_radius_Å": 1.6, "without_that_electron_it_is_a": "doublet"}}, "breaking": {"a_threshold_is": "The least energy that an electron has to bring, for two parts at rest in their lowest forms. An ion can appear later than that, since no barrier or rate of breaking is calculated, and attachment happens only at the molecule's resonances, which aren't calculated either. A negative threshold means that the step gives out energy. To break a bond into neutrals or an ion pair, an electron usually has to excite the molecule first, which can take several eV more than the energy given. Only the breaks that are listed were calculated, and another, such as one within a ligand or the loss of H2 or HX, may need less.", "breaks": [{"parts": [{"species": "Mo(NtBu)Cl", "name": "(tert-butylimido)chloromolybdenum", "spins": {"Mo(NtBu)Cl": "quartet", "Mo(NtBu)Cl⁺": "triplet", "Mo(NtBu)Cl⁻": "triplet"}, "in_ωB97M-V_eV": {"adiabatic ionisation energy": 7.33, "adiabatic electron affinity": 1.38}}, {"species": "NtBu", "name": "tert-butylnitrene", "spins": {"NtBu": "triplet", "NtBu⁺": "doublet", "NtBu⁻": "doublet"}, "in_ωB97M-V_eV": {"adiabatic ionisation energy, to NtBu⁺ (rearranged)": 6.0, "adiabatic electron affinity": 0.28}, "notes": ["NtBu⁺ has 1 stretched or broken C–C bond (2.60 Å) and 1 new C–N contact at a bonding distance (1.42 Å)."]}], "thresholds": [{"bond dissociation energy at 0 K": "Mo(NtBu)2Cl → Mo(NtBu)Cl + NtBu", "eV": {"ωB97M-V": 4.31, "PBE0-D3(BJ)": 4.28, "r²SCAN-D4": 4.41, "B2GP-PLYP-D3(BJ)": 4.87}, "agreement": "They agree on its sign, and span 0.59 eV (14% of ωB97M-V's).", "of_which_eV": {"zero-point": -0.12, "spin–orbit": 0.0}}, {"dissociative ionisation": "e⁻ + Mo(NtBu)2Cl → Mo(NtBu)Cl⁺ + NtBu + 2 e⁻", "eV": {"ωB97M-V": 11.63, "PBE0-D3(BJ)": 11.59, "r²SCAN-D4": 11.7, "B2GP-PLYP-D3(BJ)": 12.19}, "agreement": "They agree on its sign, and span 0.60 eV (5% of ωB97M-V's).", "of_which_eV": {"zero-point": -0.12, "spin–orbit": 0.0}, "dissociation_energy_of_Mo(NtBu)2Cl⁺_into_these_in_ωB97M-V_eV": 4.24}, {"dissociative ionisation": "e⁻ + Mo(NtBu)2Cl → Mo(NtBu)Cl + NtBu⁺ (rearranged) + 2 e⁻", "eV": {"ωB97M-V": 10.31, "PBE0-D3(BJ)": 10.2, "r²SCAN-D4": 10.31, "B2GP-PLYP-D3(BJ)": 10.88}, "agreement": "They agree on its sign, and span 0.68 eV (7% of ωB97M-V's).", "of_which_eV": {"zero-point": -0.12, "spin–orbit": 0.0}, "dissociation_energy_of_Mo(NtBu)2Cl⁺_into_these_in_ωB97M-V_eV": 2.91}, {"dissociative attachment": "e⁻ + Mo(NtBu)2Cl → Mo(NtBu)Cl⁻ + NtBu", "eV": {"ωB97M-V": 2.93, "PBE0-D3(BJ)": 3.27, "r²SCAN-D4": 3.52, "B2GP-PLYP-D3(BJ)": 3.54}, "agreement": "They agree on its sign, and span 0.61 eV (21% of ωB97M-V's).", "of_which_eV": {"zero-point": -0.15, "spin–orbit": 0.0}, "dissociation_energy_of_Mo(NtBu)2Cl⁻_into_these_in_ωB97M-V_eV": 4.67}, {"dissociative attachment": "e⁻ + Mo(NtBu)2Cl → Mo(NtBu)Cl + NtBu⁻", "eV": {"ωB97M-V": 4.03, "PBE0-D3(BJ)": 4.08, "r²SCAN-D4": 4.13, "B2GP-PLYP-D3(BJ)": 4.63}, "agreement": "They agree on its sign, and span 0.60 eV (15% of ωB97M-V's).", "of_which_eV": {"zero-point": -0.2, "spin–orbit": 0.0}, "dissociation_energy_of_Mo(NtBu)2Cl⁻_into_these_in_ωB97M-V_eV": 5.77}, {"ion pair": "e⁻ + Mo(NtBu)2Cl → Mo(NtBu)Cl⁻ + NtBu⁺ (rearranged) + e⁻", "eV": {"ωB97M-V": 8.93, "PBE0-D3(BJ)": 9.19, "r²SCAN-D4": 9.42, "B2GP-PLYP-D3(BJ)": 9.54}, "agreement": "They agree on its sign, and span 0.61 eV (7% of ωB97M-V's).", "of_which_eV": {"zero-point": -0.15, "spin–orbit": 0.0}}]}, {"parts": [{"species": "Mo(NtBu)2", "name": "bis(tert-butylimido)molybdenum", "spins": {"Mo(NtBu)2": "triplet", "Mo(NtBu)2⁺": "doublet", "Mo(NtBu)2⁻": "quartet"}, "in_ωB97M-V_eV": {"adiabatic ionisation energy": 6.25, "adiabatic electron affinity": 1.4}}, {"species": "Cl", "name": "chlorine atom", "spins": {"Cl": "doublet", "Cl⁺": "triplet", "Cl⁻": "singlet"}, "in_ωB97M-V_eV": {"adiabatic ionisation energy": 12.99, "adiabatic electron affinity": 3.59}}], "thresholds": [{"bond dissociation energy at 0 K": "Mo(NtBu)2Cl → Mo(NtBu)2 + Cl", "eV": {"ωB97M-V": 4.76, "PBE0-D3(BJ)": 4.75, "r²SCAN-D4": 4.82, "B2GP-PLYP-D3(BJ)": 4.81}, "agreement": "They agree on its sign, and span 0.07 eV (1% of ωB97M-V's).", "of_which_eV": {"zero-point": -0.05, "spin–orbit": -0.04}}, {"dissociative ionisation": "e⁻ + Mo(NtBu)2Cl → Mo(NtBu)2⁺ + Cl + 2 e⁻", "eV": {"ωB97M-V": 11.01, "PBE0-D3(BJ)": 10.89, "r²SCAN-D4": 10.95, "B2GP-PLYP-D3(BJ)": 11.26}, "agreement": "They agree on its sign, and span 0.37 eV (3% of ωB97M-V's).", "of_which_eV": {"zero-point": -0.02, "spin–orbit": -0.04}, "dissociation_energy_of_Mo(NtBu)2Cl⁺_into_these_in_ωB97M-V_eV": 3.62}, {"dissociative ionisation": "e⁻ + Mo(NtBu)2Cl → Mo(NtBu)2 + Cl⁺ + 2 e⁻", "eV": {"ωB97M-V": 17.75, "PBE0-D3(BJ)": 17.72, "r²SCAN-D4": 17.85, "B2GP-PLYP-D3(BJ)": 17.7}, "agreement": "They agree on its sign, and span 0.15 eV (1% of ωB97M-V's).", "of_which_eV": {"zero-point": -0.05, "spin–orbit": -0.02}, "dissociation_energy_of_Mo(NtBu)2Cl⁺_into_these_in_ωB97M-V_eV": 10.36}, {"dissociative attachment": "e⁻ + Mo(NtBu)2Cl → Mo(NtBu)2⁻ + Cl", "eV": {"ωB97M-V": 3.36, "PBE0-D3(BJ)": 3.44, "r²SCAN-D4": 3.56, "B2GP-PLYP-D3(BJ)": 3.7}, "agreement": "They agree on its sign, and span 0.34 eV (10% of ωB97M-V's).", "of_which_eV": {"zero-point": -0.13, "spin–orbit": -0.04}, "dissociation_energy_of_Mo(NtBu)2Cl⁻_into_these_in_ωB97M-V_eV": 5.11}, {"dissociative attachment": "e⁻ + Mo(NtBu)2Cl → Mo(NtBu)2 + Cl⁻", "eV": {"ωB97M-V": 1.18, "PBE0-D3(BJ)": 1.23, "r²SCAN-D4": 1.25, "B2GP-PLYP-D3(BJ)": 1.3}, "agreement": "They agree on its sign, and span 0.12 eV (10% of ωB97M-V's).", "of_which_eV": {"zero-point": -0.05, "spin–orbit": 0.0}, "dissociation_energy_of_Mo(NtBu)2Cl⁻_into_these_in_ωB97M-V_eV": 2.93}, {"ion pair": "e⁻ + Mo(NtBu)2Cl → Mo(NtBu)2⁺ + Cl⁻ + e⁻", "eV": {"ωB97M-V": 7.43, "PBE0-D3(BJ)": 7.37, "r²SCAN-D4": 7.38, "B2GP-PLYP-D3(BJ)": 7.76}, "agreement": "They agree on its sign, and span 0.39 eV (5% of ωB97M-V's).", "of_which_eV": {"zero-point": -0.02, "spin–orbit": 0.0}}]}], "notes": ["In ωB97M-V the lowest dissociative ionisation here is e⁻ + Mo(NtBu)2Cl → Mo(NtBu)Cl + NtBu⁺ (rearranged) + 2 e⁻, at 10.31 eV. It's the lowest in the other methods too.", "Of the thresholds given, the lowest whose ion keeps its own bonds is e⁻ + Mo(NtBu)2Cl → Mo(NtBu)2⁺ + Cl + 2 e⁻, at 11.01 eV.", "In ωB97M-V the lowest dissociative attachment here is e⁻ + Mo(NtBu)2Cl → Mo(NtBu)2 + Cl⁻, at 1.18 eV. It's the lowest in the other methods too."]}, "structures": [{"species": "Mo(NtBu)2Cl", "spin": "doublet", "⟨S²⟩_in_ωB97M-V": 0.76, "in_ωB97X-D3(BJ)": {"parts": [{"part": "Mo", "count": 1, "Hirshfeld_charge_e": 0.64, "Hirshfeld_spin": 1.01}, {"part": "NtBu", "count": 2, "distances_Å": {"Mo–N": 1.719}, "Hirshfeld_charge_e": -0.18, "Hirshfeld_spin": -0.02}, {"part": "Cl", "count": 1, "distances_Å": {"Mo–Cl": 2.312}, "Hirshfeld_charge_e": -0.28, "Hirshfeld_spin": 0.02}], "angles_degrees": {"Cl–Mo–N": [120], "N–Mo–N": [112]}, "zero_point_energy_eV": 6.968, "atoms_Å": "Mo 0.000 0.000 0.000; C -2.475 2.992 1.216; C -2.257 1.512 1.557; C -1.867 1.351 3.031; C -3.516 0.694 1.236; N -1.189 1.014 0.717; H -1.560 3.571 1.412; H -2.735 3.106 0.152; H -3.291 3.412 1.825; H -0.928 1.885 3.241; H -1.722 0.289 3.278; H -2.654 1.756 3.687; H -3.778 0.793 0.172; H -4.366 1.047 1.842; H -3.349 -0.372 1.453; C -1.085 -2.735 2.280; C 0.374 -2.306 2.082; C 1.232 -3.503 1.651; C 0.935 -1.673 3.363; N 0.415 -1.313 1.029; H -1.496 -3.142 1.344; H -1.155 -3.511 3.059; H -1.702 -1.877 2.584; H 0.842 -3.938 0.719; H 2.271 -3.187 1.475; H 1.231 -4.282 2.431; H 1.972 -1.341 3.204; H 0.925 -2.403 4.188; H 0.334 -0.800 3.657; Cl 0.095 -0.247 -2.297"}}, {"species": "Mo(NtBu)2Cl⁺", "spin": "singlet", "spins_relaxed": ["singlet", "triplet"], "starts_relaxed": {"by the learned potential": 38, "by DFT": 3}, "in_ωB97X-D3(BJ)": {"parts": [{"part": "Mo", "count": 1, "Hirshfeld_charge_e": 0.95}, {"part": "NtBu", "count": 2, "distances_Å": {"Mo–N": 1.692}, "Hirshfeld_charge_e": 0.08}, {"part": "Cl", "count": 1, "distances_Å": {"Mo–Cl": 2.236}, "Hirshfeld_charge_e": -0.12}], "angles_degrees": {"Cl–Mo–N": [104], "N–Mo–N": [109]}, "zero_point_energy_eV": 6.995, "atoms_Å": "Mo 0.000 0.000 0.000; C -2.433 1.850 2.200; C -2.523 1.706 0.673; C -2.292 3.038 -0.043; C -3.859 1.074 0.255; N -1.486 0.750 0.303; H -3.228 2.530 2.541; H -2.569 0.878 2.695; H -1.462 2.269 2.502; H -1.353 3.508 0.278; H -2.272 2.903 -1.136; H -3.114 3.728 0.198; H -3.906 0.935 -0.835; H -4.004 0.101 0.747; H -4.682 1.740 0.552; C 1.504 3.345 -1.095; C 1.907 2.456 0.087; C 3.409 2.141 0.062; C 1.495 3.062 1.434; N 1.211 1.180 -0.046; H 1.789 2.881 -2.051; H 0.422 3.538 -1.100; H 2.027 4.310 -1.017; H 3.696 1.667 -0.888; H 3.979 3.077 0.167; H 3.683 1.472 0.891; H 0.420 3.291 1.457; H 2.050 3.999 1.592; H 1.731 2.376 2.261; Cl 0.418 -1.153 1.869"}}, {"species": "Mo(NtBu)2Cl⁻", "spin": "singlet", "spins_relaxed": ["singlet", "triplet"], "electronic_energies_of_other_low_spins_over_this_one_eV": {"triplet": {"ωB97M-V": 0.25, "PBE0-D3(BJ)": 0.11, "r²SCAN-D4": 0.14, "B2GP-PLYP-D3(BJ)": 0.42}}, "starts_relaxed": {"by the learned potential": 68, "by DFT": 5}, "in_ωB97X-D3(BJ)": {"parts": [{"part": "Mo", "count": 1, "Hirshfeld_charge_e": 0.31}, {"part": "NtBu", "count": 2, "distances_Å": {"Mo–N": 1.74}, "Hirshfeld_charge_e": -0.46}, {"part": "Cl", "count": 1, "distances_Å": {"Mo–Cl": 2.373}, "Hirshfeld_charge_e": -0.4}], "angles_degrees": {"Cl–Mo–N": [124], "N–Mo–N": [113]}, "zero_point_energy_eV": 6.915, "atoms_Å": "Mo 0.000 0.000 0.000; C 0.932 0.876 -3.657; C 1.685 -0.014 -2.656; C 1.992 -1.379 -3.296; C 2.995 0.667 -2.230; N 0.853 -0.214 -1.502; H 1.532 1.056 -4.567; H 0.690 1.842 -3.187; H -0.018 0.398 -3.944; H 1.053 -1.876 -3.587; H 2.632 -1.274 -4.191; H 2.505 -2.026 -2.567; H 2.777 1.643 -1.772; H 3.505 0.050 -1.474; H 3.672 0.817 -3.091; C -0.093 3.496 2.116; C 0.771 2.882 1.001; C 0.652 3.730 -0.275; C 2.238 2.815 1.453; N 0.308 1.549 0.729; H -0.024 2.879 3.026; H 0.227 4.526 2.358; H -1.149 3.517 1.802; H -0.394 3.737 -0.621; H 0.982 4.771 -0.102; H 1.264 3.289 -1.076; H 2.636 3.820 1.680; H 2.324 2.185 2.353; H 2.851 2.353 0.664; Cl -1.462 -1.621 0.930"}}], "notes_on_the_results": {"doubts": ["ωB97M-V lies 0.34 eV outside the other functionals' range for e⁻ + Mo(NtBu)2Cl → Mo(NtBu)Cl⁻ + NtBu, so the main value is unsure. In smaller compounds of transition metals where it did so, CCSD(T) usually lay towards the others.", "In the reference determinant of B2GP-PLYP-D3(BJ), Mo(NtBu)2Cl is a mixture of spins (⟨S²⟩ is 0.91, against 0.75 for a pure doublet), which makes B2GP-PLYP-D3(BJ) less sure.", "In the reference determinant of B2GP-PLYP-D3(BJ), Mo(NtBu)Cl⁺ is a mixture of spins (⟨S²⟩ is 2.28, against 2.00 for a pure triplet), which makes B2GP-PLYP-D3(BJ) less sure.", "In the reference determinant of B2GP-PLYP-D3(BJ), Mo(NtBu)Cl⁻ is a mixture of spins (⟨S²⟩ is 2.17, against 2.00 for a pure triplet), which makes B2GP-PLYP-D3(BJ) less sure.", "The methods disagree on the spin of Mo(NtBu)2: the singlet is lower in B2GP-PLYP-D3(BJ), by up to 0.08 eV. The relaxed Mo(NtBu)2 is taken as the triplet in every method.", "In the reference determinant of B2GP-PLYP-D3(BJ), Mo(NtBu)2⁺ is a mixture of spins (⟨S²⟩ is 1.30, against 0.75 for a pure doublet), which makes B2GP-PLYP-D3(BJ) less sure.", "In the reference determinant of B2GP-PLYP-D3(BJ), Mo(NtBu)2Cl at the anion's structure is a mixture of spins (⟨S²⟩ is 1.11, against 0.75 for a pure doublet), which makes B2GP-PLYP-D3(BJ) less sure."]}, "run_times": ["ωB97X-D3(BJ) relaxations of a neutral species, with its vibrations, and its single points in four functionals and with spin–orbit coupling, and its ions at that structure, its Hartree–Fock orbitals and its dipole in small fields, in PySCF, 2 runs (29 to 30 atoms): 3,590 to 4,177 s each on 16 vCPUs (AMD EPYC).", "search over the ions' shapes, conformers and spins, with the learned potential OrbMol-v2, 4 runs (14 to 30 atoms): 133 to 457 s each on 4 vCPUs (AMD EPYC, Intel Xeon).", "ωB97X-D3(BJ) relaxations of a cation, with its vibrations, and its single points in four functionals and with spin–orbit coupling, in PySCF, 2 runs (29 to 30 atoms): 2,727 to 3,662 s each on 16 vCPUs (AMD EPYC).", "ωB97X-D3(BJ) relaxations of an anion, with its vibrations, and its single points in four functionals and with spin–orbit coupling, in PySCF, 2 runs (29 to 30 atoms): 4,897 to 6,088 s each on 16 vCPUs (AMD EPYC).", "search over shapes, conformers and spins, with the learned potential OrbMol-v2, 2 runs (14 to 16 atoms): 24 to 77 s each on 4 vCPUs (AMD EPYC).", "ωB97X-D3(BJ) relaxations of a neutral species, with its vibrations, and its single points in four functionals and with spin–orbit coupling, and its ions at that structure, its Hartree–Fock orbitals and its dipole in small fields, in PySCF (16 atoms): 1,756 s on 8 vCPUs (Intel Xeon).", "ωB97X-D3(BJ) relaxations of a cation, with its vibrations, and its single points in four functionals and with spin–orbit coupling, in PySCF (16 atoms): 1,390 s on 8 vCPUs (AMD EPYC).", "ωB97X-D3(BJ) relaxations of an anion, with its vibrations, and its single points in four functionals and with spin–orbit coupling, in PySCF (16 atoms): 1,118 s on 8 vCPUs (AMD EPYC).", "ωB97X-D3(BJ) relaxations of a neutral species, with its vibrations, and its single points in four functionals and with spin–orbit coupling, and its ions at that structure, its Hartree–Fock orbitals and its dipole in small fields, in PySCF, 2 runs (1 to 14 atoms): 20 to 732 s each on 4 vCPUs (AMD EPYC).", "ωB97X-D3(BJ) relaxations of a cation, with its vibrations, and its single points in four functionals and with spin–orbit coupling, in PySCF, 2 runs (1 to 14 atoms): 14 to 588 s each on 4 vCPUs (AMD EPYC).", "ωB97X-D3(BJ) relaxations of an anion, with its vibrations, and its single points in four functionals and with spin–orbit coupling, in PySCF, 2 runs (1 to 14 atoms): 13 to 656 s each on 4 vCPUs (AMD EPYC)."]}